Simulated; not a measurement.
{"formula": "LaAu2GaAl", "space_group": "P4/nmm", "property": "electric field gradients and quadrupole couplings", "method": {"name": "r²SCAN", "program": "dft", "known_error": "These runs use's own PAW data, which differ from the ground state's."}, "notes": ["The gradients are for atoms at rest. Vzz is the tensor's principal value of largest size. A coupling is the size of eQVzz/h, for the isotope's tabulated quadrupole moment Q (Stone, IAEA, INDC(NDS)-0833, 2021). A site's number counts its element's sites in the structure's order.", "Spin–orbit coupling is left out, which can move the gradients at and beside Au. In our tests it moved some heavy elements' by next to nothing, and Bi's in Bi₂Se₃ by over half."], "caution": "Some of these results are doubtful; see the notes after them.", "structure": {"origin_choice": 2, "cell": {"a": 4.432, "c": 10.596}, "sites": [["La", "2c", 0.25, 0.25, 0.2453], ["Au", "2a", 0.75, 0.25, 0], ["Au", "2c", 0.25, 0.25, 0.6261], ["Ga", "2c", 0.25, 0.25, 0.8666], ["Al", "2b", 0.75, 0.25, 0.5]], "relaxed_in": "r²SCAN", "starting_structure": "a calculated one from the Open Quantum Materials Database"}, "values": {"sites": {"La": {"Vzz_1e21_V_per_m2": 5.25, "asymmetry": 0.0, "isotope": "139La", "quadrupole_coupling_size_MHz": 26.1, "highest_NQR_line_MHz": 5.6}, "Au1": {"Vzz_1e21_V_per_m2": -7.95, "asymmetry": 0.0, "Vzz_axis": "along c", "isotope": "197Au", "quadrupole_coupling_size_MHz": 105, "highest_NQR_line_MHz": 52.6}, "Au2": {"Vzz_1e21_V_per_m2": 6.57, "asymmetry": 0.0, "Vzz_axis": "along c (towards a neighbouring Ga)", "isotope": "197Au", "quadrupole_coupling_size_MHz": 86.9, "highest_NQR_line_MHz": 43.4}, "Ga": {"Vzz_1e21_V_per_m2": 0.49, "asymmetry": 0.0, "isotope": "69Ga", "quadrupole_coupling_size_MHz": 2.03, "highest_NQR_line_MHz": 1.01}, "Al": {"Vzz_1e21_V_per_m2": -0.74, "asymmetry": 0.0, "isotope": "27Al", "quadrupole_coupling_size_MHz": 2.62, "highest_NQR_line_MHz": 0.785}}}, "ground_state": {"method": "r²SCAN", "program": "dft", "energy_above_hull_meV_per_atom": 0, "magnetic_order": "none"}, "notes_on_the_results": {"notes": ["By Löwdin's projections in the DFT code, Au1's d orbitals hold 9.59 electrons, and dxy + dx²−y² − (dxz + dyz)/2 − dz² is +0.03, with z along the axis of Vzz; Au2's d orbitals hold 9.52 electrons, and dxy + dx²−y² − (dxz + dyz)/2 − dz² is 0.00, with z along the axis of Vzz. These counts move charge from anions to cations, so they compare only between sites with like neighbours, and to about 0.03 electron. A positive imbalance makes Vzz more positive, but uneven p orbitals, which aren't counted, often outweigh it.", "The gradient at Au1 and Au2 is less sure than the known error says. Those of linear gold(I) were 11 to 38% too small, and those of square-planar gold(III) up to 1.9 mm/s off, most of all where the measured one is near zero.", "At La, Ga and Al, a coarser mesh of k-points may change the gradient by up to a quarter, or by 0.04 × 10²¹ V/m² where it is small."]}, "run_times": {"this_property": ["r²SCAN single point with electric field gradients (10 atoms, 1,960 k-points): 61 s on 4 vCPUs (Intel Xeon).", "r²SCAN single point with electric field gradients on a coarser k-mesh as a check (10 atoms, 968 k-points): 76 s on 4 vCPUs (Intel Xeon).", "r²SCAN single point (10 atoms, 432 k-points): 24 s on 4 vCPUs (AMD EPYC).", "Together these used 11 vCPU-minutes."]}}